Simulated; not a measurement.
{"formula": "ScTe", "space_group": "P6_3/mmc", "property": "surface energy and work function", "of": {"face": "(0 0 0 1)", "termination": "half a plane of Te, with Sc at 1.80 Å beneath it as cut"}, "method": {"name": "r²SCAN on a slab", "program": "dft", "known_error": "In our r²SCAN tests, work functions were 0.2 eV too low on average and up to 0.7 (37 faces of 16 crystals), and five elements' mean surface energies within 21% of measurement; compounds' are untested."}, "notes": ["The surface stress is rough: in our test on one face of a metal, it went from 0.8 to 1.9 N/m with the mesh and the thickness.", "The cut leaves half of one plane on each side, and a face that ends in a whole plane can have very different values.", "The cut breaks 20.3 Sc–Te (2.99 Å) and 6.8 Sc–Sc (3.59 Å) bonds per nm², for the two new faces together.", "The slab is bare and stoichiometric. A learned potential (PET-OMat) chose its cut and starting positions, from which r²SCAN relaxed it. A reconstruction may have been missed, and no other thickness was tried.", "The values leave out spin–orbit coupling.", "The remaining notes are on the crystal's structure and ground state.", "A real form can lie above another if it is made at high pressure or temperature. DFT can also misrank two forms, as r²SCAN puts rutile above anatase, and hcp Co above bcc."], "values": {"surface_energy_J_per_m2": 0.9, "work_function_eV": 4.29, "tensile_surface_stress_averaged_over_directions_N_per_m": 0.1, "outer_atoms_move_out_from_slab_middle_A": {"Te": 0.04}}, "structure": {"cell": {"a": 4.133, "c": 13.736}, "sites": [["Sc", "4f", "1/3", "2/3", 0.6192], ["Te", "2a", 0, 0, 0], ["Te", "2c", "1/3", "2/3", 0.25]], "relaxed_in": "r²SCAN", "starting_structure": "a measured one from the Crystallography Open Database", "slab": {"atoms": 16, "thickness_A": 13.7, "surface_cell": {"a": 4.13, "b": 7.16, "gamma": 90.0}}}, "ground_state": {"method": "r²SCAN", "program": "dft", "energy_above_hull_meV_per_atom": 19, "magnetic_order": "none"}, "notes_on_the_results": {"notes": ["The remaining notes are on the crystal's structure and ground state.", "The crystal lies 19 meV per atom above another structure of this formula, one from the Materials Project in space group P6_3/mmc too but with its atoms arranged differently."]}, "run_times": {"this_property": ["The learned potential PET-OMat, first guess at the structure, which DFT may not use (8 atoms): 7 s on 4 vCPUs (Intel Xeon).", "The learned potential PET-OMat, screening and relaxations of candidate slabs, 3 runs (at most 112 atoms): from 21 s (1 face) to 3.1 min (14 faces) on 16 vCPUs (Intel Xeon), summing to 4.2 min.", "r²SCAN relaxation in a fixed cell, 4 runs (cell with vacuum): from 65 s (24 atoms, 27 k-points, 4 steps) to 6.4 min (48 atoms, 15 k-points, 5 steps) on 16 vCPUs (AMD EPYC), summing to 12 min.", "r²SCAN single point, 6 runs: from 23 s (16 atoms, 112 k-points, cell with vacuum) to 4.1 min (48 atoms, 28 k-points, cell with vacuum) on 16 vCPUs, summing to 9.2 min.", "r²SCAN single point, 2 runs (8 atoms, 1,064 k-points): 75 s to 1.7 min each on 4 vCPUs (AMD EPYC).", "Together these used 6.9 vCPU-hours.", "These runs were for 4 cuts of its faces together."]}}